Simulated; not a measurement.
{"formula": "CaYPd5P2", "space_group": "P4/mmm", "property": "plasma frequency and Fermi velocity", "method": {"name": "r²SCAN", "program": "The DFT code and BoltzTraP2 26.3.1", "known_error": "In our tests on 28 metals, its plasma frequencies missed the measured ones by 13% in the median and were mostly too high, most of all in the magnets Fe and FeSn, at 1.7 and 2.6 times the measured."}, "notes": ["BoltzTraP2 interpolated the bands from 324 irreducible k-points. The sums over the Fermi surface are at 300 K, without spin–orbit coupling. The plasma frequency is Drude's, unscreened. All electrons are taken to have one mean free path λ, which isn't calculated. Correlations that make electrons heavier are left out."], "structure": {"cell": {"a": 4.15, "c": 8.719}, "sites": [["Ca", "1a", 0, 0, 0], ["Y", "1b", 0, 0, 0.5], ["Pd", "1c", 0.5, 0.5, 0], ["Pd", "4i", 0, 0.5, 0.2398], ["P", "2h", 0.5, 0.5, 0.3725]], "relaxed_in": "r²SCAN", "starting_structure": "a calculated one from the Alexandria database"}, "values": {"plasma_frequency_eV": 3.13, "rms_fermi_velocity_1e5_m_per_s": 5.86, "resistivity_times_mean_free_path_1e-16_ohm_m2": 30.4, "lowest_plasma_frequency_eV": 2.32, "highest_plasma_frequency_eV": 3.47, "resistivity_times_mean_free_path_along_best_axis_1e-16_ohm_m2": 25.2, "resistivity_times_mean_free_path_along_worst_axis_1e-16_ohm_m2": 51.5}, "ground_state": {"method": "r²SCAN", "program": "dft", "energy_above_hull_meV_per_atom": 60, "magnetic_order": "none"}, "notes_on_the_results": {"notes": ["The plasma frequency is 3.47 eV in the ab plane and 2.32 along c, with a root mean square of 3.13. On their own k-mesh, these sums have 0.18 states per eV and atom at the Fermi level.", "The resistivity times λ is 25.2 × 10⁻¹⁶ Ω m² in the ab plane and 51.5 along c, with a harmonic mean of 30.4."]}, "run_times": {"this_property": ["r²SCAN single point with band energies, 2 runs (9 atoms, 294 k-points): 10 s (bands at 60 k-points) and 18 s (bands at 135 k-points) on 4 vCPUs (AMD EPYC).", "r²SCAN single point with band energies, 3 runs (9 atoms, 294 k-points): from 7 s (bands at 324 k-points) to 17 s (bands at 320 k-points) on 16 vCPUs (AMD EPYC), summing to 40 s.", "BoltzTraP2, band interpolation and Boltzmann transport, 3 runs (9 atoms, 4 bands): from 3 s (60 irreducible k-points) to 5 s (324 irreducible k-points) on 4 vCPUs (Intel Xeon), summing to 12 s.", "Together these used 13 vCPU-minutes."]}}